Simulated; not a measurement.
{"material": "amorphous Si₀.₉Al₀.₁O₀.₇₈N₀.₇₈ on 4H-SiC", "family": "amorphous insulators on GaN and silicon carbide", "design": {"channel": "4H-SiC", "host": "Si", "guest": "Al", "share": 0.1, "nitrogen": 0.5}, "what": "one periodic stack of amorphous Si₀.₉Al₀.₁O₀.₇₈N₀.₇₈ and 4H-SiC(0001), with two interfaces", "formula": "Al5C120H24N43O43Si164", "method": "Quenched from the melt with the learned potential PET-MAD, and partly relaxed in r²SCAN with the channel's inner planes held. The barriers use this stack's line-up, HSE06 edges for the channel, and dielectric-dependent PBE0 edges for the vibrating glass. The channel is two mirrored halves, whose backs are capped with hydrogen and face each other across a gap.", "check_against_measurements": {"summary": "Barriers for holes were compared with 18 photoemission values from three groups, mostly of simple oxides on GaN. A change of insulator within one group's values was 0.63 eV off, against 1.03 eV for predicting no change, but among the metal oxides alone it was hardly better than predicting no change. Barriers for electrons failed the same check (1.6 eV off, no better than no change), and oxynitrides, the interface's own dipole and the other properties are unchecked.", "properties": {"barrier for holes": {"bar": "missed, with an error in a change of 0.63 eV, where 0.5 was allowed and predicting no change gives 1.03", "least_change_taken_as_resolved": "0.65 eV"}}, "failed": {"barrier for electrons": "an error in a change of 1.63 eV, against a bar of 0.50 and 1.60 for predicting no change"}}, "known_limit": "Against 12 measured cases on GaN and SiC, ten of this method's conduction edges were within about 0.8 eV, as often high as low. MgO's was about 3 eV too low, and that of an oxide of Al and Ti 1.5 eV too high. So a change in the barrier for electrons between insulators was no better than predicting none.", "caveats": ["By our own rule, a cell is partly crystallised if its cations' strongest Bragg peak is over half a perfect crystal's. Glassy ones have 0.15 to 0.4 of it, and some lie between.", "The hybrid's gaps of these glasses can miss those of real films by about 2 eV either way. Silica's is 9.9 eV against a measured 8.9 (Afanas'ev and Stesmans, 2000), and MgO's barriers on GaN are 2.3 eV for holes and 0.1 for electrons, against a measured 1.2 and 2.8 (Supardan and colleagues, 2019)."], "against_photoemission": "This very pair wasn't compared. In the check's SiO₂ on 4H-SiC, the insulator's conduction edge over the channel's valence edge is 0.13 eV above one group's measured value, and the barrier for holes is 0.88 eV above one group's measured value. Nitrogen moves the valence edge, and this design may miss by another amount.", "quench_ps": 13.8, "partly_crystallised": false, "strongest_bragg_peak_of_the_cations": 0.213, "barriers_ev": {"electrons": 3.159, "holes": -0.03}, "r2scan_gap_at_one_k_point_ev": 0.019, "largest_force_left_ev_angstrom": 0.05, "structure_from_learned_potential": {"lattice_angstrom": [[9.228, 5.328, 0.0], [-9.228, 5.328, 0.0], [0.0, 0.0, 46.638]], "sites_fractional": [["Si", 0.9988, 0.4958, 0.588], ["Si", 0.1682, 0.8422, 0.5902], ["Si", 0.0028, 0.0002, 0.5821], ["Si", 0.1665, 0.3297, 0.5889], ["Si", 0.3383, 0.6845, 0.5975], ["Si", 0.3402, 0.1666, 0.5844], ["Si", 0.5028, 0.4911, 0.5865], ["Si", 0.6724, 0.8239, 0.5889], ["Si", 0.5054, 0.0042, 0.5867], ["Si", 0.6738, 0.3301, 0.5856], ["Si", 0.8258, 0.6571, 0.5882], ["Si", 0.8394, 0.1627, 0.5874], ["C", 0.1695, 0.6709, 0.5786], ["C", 0.3346, 0.9972, 0.5728], ["C", 0.1721, 0.1686, 0.5725], ["C", 0.3349, 0.5038, 0.5794], ["C", 0.5048, 0.8326, 0.5773], ["C", 0.5057, 0.3301, 0.5713], ["C", 0.6635, 0.66, 0.5726], ["C", 0.8324, 0.995, 0.5732], ["C", 0.6738, 0.1643, 0.5732], ["C", 0.8365, 0.4991, 0.5731], ["C", 0.9992, 0.8295, 0.5745], ["C", 0.0041, 0.3322, 0.5735], ["Si", 0.1685, 0.668, 0.5356], ["Si", 0.3332, 0.999, 0.5331], ["Si", 0.1681, 0.1681, 0.5327], ["Si", 0.3331, 0.5023, 0.5356], ["Si", 0.5001, 0.8316, 0.5352], ["Si", 0.5015, 0.3332, 0.5323], ["Si", 0.6662, 0.6655, 0.5332], ["Si", 0.8318, 0.999, 0.5331], ["Si", 0.668, 0.1662, 0.5332], ["Si", 0.8336, 0.5004, 0.5333], ["Si", 0.0, 0.8314, 0.5336], ["Si", 0.0006, 0.3332, 0.5336], ["C", 0.1667, 0.5, 0.5202], ["C", 0.3333, 0.8333, 0.5202], ["C", 0.1667, 1.0, 0.5202], ["C", 0.3333, 0.3333, 0.5202], ["C", 0.5, 0.6667, 0.5202], ["C", 0.5, 0.1667, 0.5202], ["C", 0.6667, 0.5, 0.5202], ["C", 0.8333, 0.8333, 0.5202], ["C", 0.6667, 1.0, 0.5202], ["C", 0.8333, 0.3333, 0.5202], ["C", 0.0, 0.6667, 0.5202], ["C", 0.0, 0.1667, 0.5202], ["Si", 0.1667, 0.5, 0.4796], ["Si", 0.3333, 0.8333, 0.4796], ["Si", 0.1667, 1.0, 0.4796], ["Si", 0.3333, 0.3333, 0.4796], ["Si", 0.5, 0.6667, 0.4796], ["Si", 0.5, 0.1667, 0.4796], ["Si", 0.6667, 0.5, 0.4796], ["Si", 0.8333, 0.8333, 0.4796], ["Si", 0.6667, 1.0, 0.4796], ["Si", 0.8333, 0.3333, 0.4796], ["Si", 0.0, 0.6667, 0.4796], ["Si", 0.0, 0.1667, 0.4796], ["C", 0.1667, 0.6667, 0.4661], ["C", 0.3333, 0.0, 0.4661], ["C", 0.1667, 0.1667, 0.4661], ["C", 0.3333, 0.5, 0.4661], ["C", 0.5, 0.8333, 0.4661], ["C", 0.5, 0.3333, 0.4661], ["C", 0.6667, 0.6667, 0.4661], ["C", 0.8333, 0.0, 0.4661], ["C", 0.6667, 0.1667, 0.4661], ["C", 0.8333, 0.5, 0.4661], ["C", 0.0, 0.8333, 0.4661], ["C", 0.0, 0.3333, 0.4661], ["Si", 0.1667, 0.6667, 0.4256], ["Si", 0.3333, 0.0, 0.4256], ["Si", 0.1667, 0.1667, 0.4256], ["Si", 0.3333, 0.5, 0.4256], ["Si", 0.5, 0.8333, 0.4256], ["Si", 0.5, 0.3333, 0.4256], ["Si", 0.6667, 0.6667, 0.4256], ["Si", 0.8333, 0.0, 0.4256], ["Si", 0.6667, 0.1667, 0.4256], ["Si", 0.8333, 0.5, 0.4256], ["Si", 0.0, 0.8333, 0.4256], ["Si", 0.0, 0.3333, 0.4256], ["C", 1.0, 0.5, 0.4122], ["C", 0.1667, 0.8333, 0.4122], ["C", 0.0, 0.0, 0.4122], ["C", 0.1667, 0.3333, 0.4122], ["C", 0.3333, 0.6667, 0.4122], ["C", 0.3333, 0.1667, 0.4122], ["C", 0.5, 0.5, 0.4122], ["C", 0.6667, 0.8333, 0.4122], ["C", 0.5, 1.0, 0.4122], ["C", 0.6667, 0.3333, 0.4122], ["C", 0.8333, 0.6667, 0.4122], ["C", 0.8333, 0.1667, 0.4122], ["Si", 1.0, 0.5, 0.3716], ["Si", 0.1667, 0.8333, 0.3716], ["Si", 0.0, 0.0, 0.3716], ["Si", 0.1667, 0.3333, 0.3716], ["Si", 0.3333, 0.6667, 0.3716], ["Si", 0.3333, 0.1667, 0.3716], ["Si", 0.5, 0.5, 0.3716], ["Si", 0.6667, 0.8333, 0.3716], ["Si", 0.5, 1.0, 0.3716], ["Si", 0.6667, 0.3333, 0.3716], ["Si", 0.8333, 0.6667, 0.3716], ["Si", 0.8333, 0.1667, 0.3716], ["C", 0.1667, 0.6667, 0.3581], ["C", 0.3333, 0.0, 0.3581], ["C", 0.1667, 0.1667, 0.3581], ["C", 0.3333, 0.5, 0.3581], ["C", 0.5, 0.8333, 0.3581], ["C", 0.5, 0.3333, 0.3581], ["C", 0.6667, 0.6667, 0.3581], ["C", 0.8333, 0.0, 0.3581], ["C", 0.6667, 0.1667, 0.3581], ["C", 0.8333, 0.5, 0.3581], ["C", 0.0, 0.8333, 0.3581], ["C", 0.0, 0.3333, 0.3581], ["H", 0.1667, 0.6667, 0.3352], ["H", 0.3333, 0.0, 0.3352], ["H", 0.1667, 0.1667, 0.3352], ["H", 0.3333, 0.5, 0.3352], ["H", 0.5, 0.8333, 0.3352], ["H", 0.5, 0.3333, 0.3352], ["H", 0.6667, 0.6667, 0.3352], ["H", 0.8333, 0.0, 0.3352], ["H", 0.6667, 0.1667, 0.3352], ["H", 0.8333, 0.5, 0.3352], ["H", 0.0, 0.8333, 0.3352], ["H", 0.0, 0.3333, 0.3352], ["Si", 0.9934, 0.5045, 0.9971], ["Si", 0.1685, 0.8445, 0.0014], ["Si", 0.0036, 0.007, 0.0006], ["Si", 0.1658, 0.334, 0.003], ["Si", 0.325, 0.6679, 0.002], ["Si", 0.3349, 0.1741, 0.0002], ["Si", 0.4962, 0.5083, 0.9994], ["Si", 0.6598, 0.8399, 0.0004], ["Si", 0.4955, 0.0067, 0.002], ["Si", 0.6682, 0.3435, 0.9991], ["Si", 0.8295, 0.6822, 0.9965], ["Si", 0.8407, 0.1707, 0.9996], ["C", 0.1601, 0.67, 0.0123], ["C", 0.3333, 0.0086, 0.0153], ["C", 0.1682, 0.17, 0.0151], ["C", 0.332, 0.5049, 0.014], ["C", 0.4932, 0.837, 0.0141], ["C", 0.5016, 0.3427, 0.0123], ["C", 0.6622, 0.6723, 0.0124], ["C", 0.8318, 0.0021, 0.0135], ["C", 0.6701, 0.1742, 0.0113], ["C", 0.8321, 0.5102, 0.0109], ["C", 0.9981, 0.8373, 0.0128], ["C", 0.9995, 0.3412, 0.0132], ["Si", 0.1649, 0.6667, 0.054], ["Si", 0.3331, 0.0015, 0.055], ["Si", 0.1669, 0.1664, 0.0548], ["Si", 0.3338, 0.5009, 0.0547], ["Si", 0.4987, 0.8337, 0.0546], ["Si", 0.5006, 0.3353, 0.0538], ["Si", 0.6662, 0.6673, 0.0537], ["Si", 0.8332, 0.0003, 0.0541], ["Si", 0.6679, 0.1686, 0.0536], ["Si", 0.8335, 0.5023, 0.0531], ["Si", 0.999, 0.8336, 0.0538], ["Si", 0.9994, 0.3349, 0.054], ["C", 0.1667, 0.5, 0.0674], ["C", 0.3333, 0.8333, 0.0674], ["C", 0.1667, 1.0, 0.0674], ["C", 0.3333, 0.3333, 0.0674], ["C", 0.5, 0.6667, 0.0674], ["C", 0.5, 0.1667, 0.0674], ["C", 0.6667, 0.5, 0.0674], ["C", 0.8333, 0.8333, 0.0674], ["C", 0.6667, 1.0, 0.0674], ["C", 0.8333, 0.3333, 0.0674], ["C", 0.0, 0.6667, 0.0674], ["C", 0.0, 0.1667, 0.0674], ["Si", 0.1667, 0.5, 0.108], ["Si", 0.3333, 0.8333, 0.108], ["Si", 0.1667, 1.0, 0.108], ["Si", 0.3333, 0.3333, 0.108], ["Si", 0.5, 0.6667, 0.108], ["Si", 0.5, 0.1667, 0.108], ["Si", 0.6667, 0.5, 0.108], ["Si", 0.8333, 0.8333, 0.108], ["Si", 0.6667, 1.0, 0.108], ["Si", 0.8333, 0.3333, 0.108], ["Si", 0.0, 0.6667, 0.108], ["Si", 0.0, 0.1667, 0.108], ["C", 0.1667, 0.6667, 0.1215], ["C", 0.3333, 0.0, 0.1215], ["C", 0.1667, 0.1667, 0.1215], ["C", 0.3333, 0.5, 0.1215], ["C", 0.5, 0.8333, 0.1215], ["C", 0.5, 0.3333, 0.1215], ["C", 0.6667, 0.6667, 0.1215], ["C", 0.8333, 0.0, 0.1215], ["C", 0.6667, 0.1667, 0.1215], ["C", 0.8333, 0.5, 0.1215], ["C", 0.0, 0.8333, 0.1215], ["C", 0.0, 0.3333, 0.1215], ["Si", 0.1667, 0.6667, 0.162], ["Si", 0.3333, 0.0, 0.162], ["Si", 0.1667, 0.1667, 0.162], ["Si", 0.3333, 0.5, 0.162], ["Si", 0.5, 0.8333, 0.162], ["Si", 0.5, 0.3333, 0.162], ["Si", 0.6667, 0.6667, 0.162], ["Si", 0.8333, 0.0, 0.162], ["Si", 0.6667, 0.1667, 0.162], ["Si", 0.8333, 0.5, 0.162], ["Si", 0.0, 0.8333, 0.162], ["Si", 0.0, 0.3333, 0.162], ["C", 1.0, 0.5, 0.1753], ["C", 0.1667, 0.8333, 0.1753], ["C", 0.0, 0.0, 0.1753], ["C", 0.1667, 0.3333, 0.1753], ["C", 0.3333, 0.6667, 0.1753], ["C", 0.3333, 0.1667, 0.1753], ["C", 0.5, 0.5, 0.1753], ["C", 0.6667, 0.8333, 0.1753], ["C", 0.5, 1.0, 0.1753], ["C", 0.6667, 0.3333, 0.1753], ["C", 0.8333, 0.6667, 0.1753], ["C", 0.8333, 0.1667, 0.1753], ["Si", 1.0, 0.5, 0.2159], ["Si", 0.1667, 0.8333, 0.2159], ["Si", 0.0, 0.0, 0.2159], ["Si", 0.1667, 0.3333, 0.2159], ["Si", 0.3333, 0.6667, 0.2159], ["Si", 0.3333, 0.1667, 0.2159], ["Si", 0.5, 0.5, 0.2159], ["Si", 0.6667, 0.8333, 0.2159], ["Si", 0.5, 1.0, 0.2159], ["Si", 0.6667, 0.3333, 0.2159], ["Si", 0.8333, 0.6667, 0.2159], ["Si", 0.8333, 0.1667, 0.2159], ["C", 0.1667, 0.6667, 0.2295], ["C", 0.3333, 0.0, 0.2295], ["C", 0.1667, 0.1667, 0.2295], ["C", 0.3333, 0.5, 0.2295], ["C", 0.5, 0.8333, 0.2295], ["C", 0.5, 0.3333, 0.2295], ["C", 0.6667, 0.6667, 0.2295], ["C", 0.8333, 0.0, 0.2295], ["C", 0.6667, 0.1667, 0.2295], ["C", 0.8333, 0.5, 0.2295], ["C", 0.0, 0.8333, 0.2295], ["C", 0.0, 0.3333, 0.2295], ["H", 0.1667, 0.6667, 0.2524], ["H", 0.3333, 0.0, 0.2524], ["H", 0.1667, 0.1667, 0.2524], ["H", 0.3333, 0.5, 0.2524], ["H", 0.5, 0.8333, 0.2524], ["H", 0.5, 0.3333, 0.2524], ["H", 0.6667, 0.6667, 0.2524], ["H", 0.8333, 0.0, 0.2524], ["H", 0.6667, 0.1667, 0.2524], ["H", 0.8333, 0.5, 0.2524], ["H", 0.0, 0.8333, 0.2524], ["H", 0.0, 0.3333, 0.2524], ["Si", 0.941, 0.8722, 0.9427], ["Si", 0.5132, 0.4786, 0.6753], ["O", 0.3096, 0.9951, 0.9168], ["O", 0.4109, 0.5336, 0.6616], ["Si", 0.8249, 0.3558, 0.7038], ["Si", 0.0237, 0.179, 0.9504], ["Si", 0.3518, 0.5823, 0.8558], ["Si", 0.147, 0.59, 0.939], ["N", 0.5329, 0.4939, 0.7111], ["Al", 0.4937, 0.3411, 0.9457], ["Si", 0.4262, 0.5567, 0.7301], ["N", 0.8895, 0.7725, 0.8379], ["Si", 0.0347, 0.4695, 0.8465], ["Al", 0.4473, 0.7121, 0.6686], ["Si", 0.6228, 0.8745, 0.7083], ["N", 0.0574, 0.2007, 0.7111], ["N", 0.4773, 0.5084, 0.9589], ["O", 0.006, 0.0116, 0.6173], ["N", 0.0558, 0.9346, 0.7237], ["O", 0.5118, 0.3613, 0.9098], ["N", 0.2846, 0.8821, 0.758], ["Si", 0.8329, 0.3167, 0.6385], ["Si", 0.9939, 0.0348, 0.7017], ["Si", 0.0042, 0.1523, 0.6385], ["Si", 0.6317, 0.9508, 0.8162], ["O", 0.6985, 0.7953, 0.623], ["O", 0.9533, 0.3733, 0.7264], ["N", 0.3497, 0.744, 0.6344], ["Si", 0.8976, 0.0428, 0.8967], ["N", 0.6435, 0.257, 0.8732], ["Si", 0.1189, 0.3629, 0.8945], ["N", 0.5697, 0.1376, 0.7685], ["Si", 0.2212, 0.0449, 0.8112], ["N", 0.0328, 0.1978, 0.9137], ["O", 0.1779, 0.7172, 0.9186], ["N", 0.3773, 0.1332, 0.724], ["O", 0.6497, 0.5251, 0.8636], ["O", 0.4956, 0.8891, 0.9164], ["Si", 0.5824, 0.8488, 0.8919], ["N", 0.2081, 0.4894, 0.9219], ["Si", 0.5457, 0.2272, 0.7415], ["O", 0.6562, 0.2783, 0.8182], ["O", 0.6232, 0.4093, 0.7524], ["N", 0.0645, 0.2771, 0.7699], ["O", 0.5258, 0.4594, 0.6197], ["Si", 0.4804, 0.9464, 0.7625], ["Al", 0.6457, 0.6957, 0.9427], ["N", 0.4726, 0.7031, 0.7094], ["O", 0.3643, 0.1839, 0.6188], ["Si", 0.2247, 0.0052, 0.7437], ["N", 0.6352, 0.2393, 0.7101], ["Al", 0.4014, 0.645, 0.7942], ["N", 0.148, 0.8292, 0.8684], ["Si", 0.6458, 0.4147, 0.8869], ["O", 0.9652, 0.4635, 0.6217], ["Si", 0.1671, 0.8496, 0.9024], ["N", 0.6273, 0.8352, 0.9638], ["O", 0.1614, 0.8488, 0.8116], ["Si", 0.0491, 0.4096, 0.789], ["N", 0.9612, 0.5697, 0.8322], ["O", 0.7562, 0.1017, 0.7999], ["O", 0.9237, 0.7818, 0.6511], ["O", 0.9908, 0.6707, 0.7769], ["N", 0.4836, 0.5736, 0.766], ["Si", 0.7662, 0.6909, 0.6357], ["O", 0.3915, 0.0105, 0.671], ["O", 0.1906, 0.8704, 0.9667], ["O", 0.9666, 0.0207, 0.8684], ["N", 0.196, 0.5946, 0.7857], ["Si", 0.817, 0.4166, 0.9375], ["N", 0.8069, 0.9122, 0.7117], ["N", 0.06, 0.0597, 0.8163], ["N", 0.207, 0.0877, 0.7741], ["Si", 0.5361, 0.1603, 0.841], ["Si", 0.7735, 0.2227, 0.8881], ["N", 0.7247, 0.873, 0.8308], ["O", 0.6779, 0.5902, 0.6623], ["N", 0.4993, 0.8511, 0.7903], ["Si", 0.1676, 0.7435, 0.7822], ["O", 0.6739, 0.3669, 0.9617], ["Si", 0.5464, 0.913, 0.9483], ["N", 0.8162, 0.7161, 0.9602], ["Si", 0.0617, 0.9342, 0.6434], ["Si", 0.7004, 0.5326, 0.7232], ["O", 0.5947, 0.8958, 0.6743], ["Si", 0.3558, 0.9122, 0.6413], ["Si", 0.8793, 0.8602, 0.7401], ["O", 0.5744, 0.952, 0.7335], ["O", 0.2921, 0.6292, 0.965], ["Si", 0.91, 0.9407, 0.8369], ["N", 0.1873, 0.8925, 0.6274], ["N", 0.676, 0.3178, 0.6225], ["O", 0.9076, 0.9661, 0.7676], ["O", 0.0357, 0.3597, 0.8225], ["N", 0.358, 0.1745, 0.9634], ["N", 0.8587, 0.3189, 0.672], ["N", 0.9661, 0.3563, 0.8773], ["Si", 0.8767, 0.5419, 0.7991], ["O", 0.4934, 0.0196, 0.6208], ["O", 0.0339, 0.8462, 0.9198], ["Si", 0.4692, 0.1635, 0.6911], ["O", 0.2038, 0.5931, 0.8511], ["O", 0.2495, 0.4612, 0.729], ["O", 0.8502, 0.9219, 0.9219], ["O", 0.7195, 0.5561, 0.7999], ["N", 0.0439, 0.0578, 0.665], ["O", 0.2624, 0.4198, 0.8737], ["Si", 0.6361, 0.5658, 0.7711], ["Si", 0.0544, 0.1095, 0.781], ["N", 0.4802, 0.3022, 0.6684], ["N", 0.8575, 0.1688, 0.6245], ["Si", 0.3009, 0.4778, 0.9505], ["O", 0.6107, 0.7274, 0.9078], ["N", 0.1725, 0.3252, 0.9664], ["N", 0.0209, 0.0248, 0.964], ["N", 0.9826, 0.5065, 0.9578], ["O", 0.1443, 0.293, 0.6236], ["N", 0.4583, 0.5919, 0.8279], ["N", 0.7657, 0.6774, 0.7461], ["O", 0.7852, 0.2656, 0.9229], ["O", 0.5612, 0.0185, 0.8394], ["O", 0.7888, 0.4984, 0.9111], ["Si", 0.5166, 0.3083, 0.6334], ["Al", 0.6723, 0.6637, 0.8383], ["O", 0.8764, 0.1721, 0.965], ["Si", 0.3288, 0.0124, 0.9508], ["N", 0.372, 0.1265, 0.8303], ["Si", 0.0802, 0.328, 0.733], ["Si", 0.0363, 0.7536, 0.842], ["N", 0.7369, 0.0384, 0.8885], ["O", 0.4542, 0.7461, 0.8707], ["Si", 0.7187, 0.2277, 0.7918], ["N", 0.4767, 0.999, 0.9649], ["N", 0.8715, 0.391, 0.7837], ["O", 0.8217, 0.5125, 0.7076]]}, "structure_after_r2scan": {"lattice_angstrom": [[9.228, 5.328, 0.0], [-9.228, 5.328, 0.0], [0.0, 0.0, 46.638]], "sites_fractional": [["Si", 0.998, 0.4936, 0.5884], ["Si", 0.1678, 0.8402, 0.59], ["Si", 0.002, 0.9984, 0.5821], ["Si", 0.1661, 0.3275, 0.5892], ["Si", 0.3372, 0.6809, 0.597], ["Si", 0.3391, 0.165, 0.5845], ["Si", 0.5024, 0.4895, 0.5869], ["Si", 0.6709, 0.822, 0.589], ["Si", 0.5043, 0.0021, 0.5868], ["Si", 0.674, 0.3285, 0.586], ["Si", 0.8255, 0.6564, 0.588], ["Si", 0.8389, 0.1606, 0.5877], ["C", 0.1683, 0.6686, 0.5787], ["C", 0.3342, 0.9962, 0.5729], ["C", 0.1713, 0.1668, 0.5727], ["C", 0.3348, 0.5021, 0.5799], ["C", 0.5043, 0.8313, 0.5773], ["C", 0.505, 0.3287, 0.5716], ["C", 0.6626, 0.6584, 0.5727], ["C", 0.8318, 0.9931, 0.5734], ["C", 0.673, 0.1627, 0.5735], ["C", 0.8362, 0.4977, 0.5734], ["C", 0.9987, 0.8283, 0.5745], ["C", 0.0039, 0.3309, 0.5739], ["Si", 0.1679, 0.6674, 0.5356], ["Si", 0.333, 0.9988, 0.5333], ["Si", 0.168, 0.1678, 0.5329], ["Si", 0.3332, 0.5018, 0.5356], ["Si", 0.5002, 0.8316, 0.5352], ["Si", 0.5015, 0.3328, 0.5326], ["Si", 0.6657, 0.665, 0.5333], ["Si", 0.8315, 0.9986, 0.5332], ["Si", 0.668, 0.1659, 0.5334], ["Si", 0.8335, 0.5, 0.5335], ["Si", 0.9998, 0.8311, 0.5336], ["Si", 0.0008, 0.3331, 0.5339], ["C", 0.1667, 0.5, 0.5202], ["C", 0.3333, 0.8333, 0.5202], ["C", 0.1667, 1.0, 0.5202], ["C", 0.3333, 0.3333, 0.5202], ["C", 0.5, 0.6667, 0.5202], ["C", 0.5, 0.1667, 0.5202], ["C", 0.6667, 0.5, 0.5202], ["C", 0.8333, 0.8333, 0.5202], ["C", 0.6667, 1.0, 0.5202], ["C", 0.8333, 0.3333, 0.5202], ["C", 0.0, 0.6667, 0.5202], ["C", 0.0, 0.1667, 0.5202], ["Si", 0.1667, 0.5, 0.4796], ["Si", 0.3333, 0.8333, 0.4796], ["Si", 0.1667, 1.0, 0.4796], ["Si", 0.3333, 0.3333, 0.4796], ["Si", 0.5, 0.6667, 0.4796], ["Si", 0.5, 0.1667, 0.4796], ["Si", 0.6667, 0.5, 0.4796], ["Si", 0.8333, 0.8333, 0.4796], ["Si", 0.6667, 1.0, 0.4796], ["Si", 0.8333, 0.3333, 0.4796], ["Si", 0.0, 0.6667, 0.4796], ["Si", 0.0, 0.1667, 0.4796], ["C", 0.1667, 0.6667, 0.4661], ["C", 0.3333, 0.0, 0.4661], ["C", 0.1667, 0.1667, 0.4661], ["C", 0.3333, 0.5, 0.4661], ["C", 0.5, 0.8333, 0.4661], ["C", 0.5, 0.3333, 0.4661], ["C", 0.6667, 0.6667, 0.4661], ["C", 0.8333, 0.0, 0.4661], ["C", 0.6667, 0.1667, 0.4661], ["C", 0.8333, 0.5, 0.4661], ["C", 0.0, 0.8333, 0.4661], ["C", 0.0, 0.3333, 0.4661], ["Si", 0.1667, 0.6667, 0.4256], ["Si", 0.3333, 0.0, 0.4256], ["Si", 0.1667, 0.1667, 0.4256], ["Si", 0.3333, 0.5, 0.4256], ["Si", 0.5, 0.8333, 0.4256], ["Si", 0.5, 0.3333, 0.4256], ["Si", 0.6667, 0.6667, 0.4256], ["Si", 0.8333, 0.0, 0.4256], ["Si", 0.6667, 0.1667, 0.4256], ["Si", 0.8333, 0.5, 0.4256], ["Si", 0.0, 0.8333, 0.4256], ["Si", 0.0, 0.3333, 0.4256], ["C", 1.0, 0.5, 0.4122], ["C", 0.1667, 0.8333, 0.4122], ["C", 0.0, 0.0, 0.4122], ["C", 0.1667, 0.3333, 0.4122], ["C", 0.3333, 0.6667, 0.4122], ["C", 0.3333, 0.1667, 0.4122], ["C", 0.5, 0.5, 0.4122], ["C", 0.6667, 0.8333, 0.4122], ["C", 0.5, 1.0, 0.4122], ["C", 0.6667, 0.3333, 0.4122], ["C", 0.8333, 0.6667, 0.4122], ["C", 0.8333, 0.1667, 0.4122], ["Si", 1.0, 0.5, 0.3716], ["Si", 0.1667, 0.8333, 0.3716], ["Si", 0.0, 0.0, 0.3716], ["Si", 0.1667, 0.3333, 0.3716], ["Si", 0.3333, 0.6667, 0.3716], ["Si", 0.3333, 0.1667, 0.3716], ["Si", 0.5, 0.5, 0.3716], ["Si", 0.6667, 0.8333, 0.3716], ["Si", 0.5, 1.0, 0.3716], ["Si", 0.6667, 0.3333, 0.3716], ["Si", 0.8333, 0.6667, 0.3716], ["Si", 0.8333, 0.1667, 0.3716], ["C", 0.1667, 0.6667, 0.3581], ["C", 0.3333, 0.0, 0.3581], ["C", 0.1667, 0.1667, 0.3581], ["C", 0.3333, 0.5, 0.3581], ["C", 0.5, 0.8333, 0.3581], ["C", 0.5, 0.3333, 0.3581], ["C", 0.6667, 0.6667, 0.3581], ["C", 0.8333, 0.0, 0.3581], ["C", 0.6667, 0.1667, 0.3581], ["C", 0.8333, 0.5, 0.3581], ["C", 0.0, 0.8333, 0.3581], ["C", 0.0, 0.3333, 0.3581], ["H", 0.1667, 0.6667, 0.3352], ["H", 0.3333, 0.0, 0.3352], ["H", 0.1667, 0.1667, 0.3352], ["H", 0.3333, 0.5, 0.3352], ["H", 0.5, 0.8333, 0.3352], ["H", 0.5, 0.3333, 0.3352], ["H", 0.6667, 0.6667, 0.3352], ["H", 0.8333, 0.0, 0.3352], ["H", 0.6667, 0.1667, 0.3352], ["H", 0.8333, 0.5, 0.3352], ["H", 0.0, 0.8333, 0.3352], ["H", 0.0, 0.3333, 0.3352], ["Si", 0.9921, 0.5014, 0.997], ["Si", 0.168, 0.8423, 0.0014], ["Si", 0.0028, 0.0043, 0.0008], ["Si", 0.1651, 0.3314, 0.0027], ["Si", 0.3238, 0.665, 0.0017], ["Si", 0.334, 0.1706, 0.0], ["Si", 0.4952, 0.5058, 0.999], ["Si", 0.659, 0.8375, 0.0001], ["Si", 0.4948, 0.0033, 0.0014], ["Si", 0.6672, 0.3409, 0.9991], ["Si", 0.829, 0.6796, 0.9968], ["Si", 0.8405, 0.1683, 0.9997], ["C", 0.1596, 0.668, 0.0123], ["C", 0.3332, 0.0059, 0.0154], ["C", 0.1674, 0.168, 0.0152], ["C", 0.3312, 0.5028, 0.0141], ["C", 0.4922, 0.8342, 0.0141], ["C", 0.5006, 0.3404, 0.0124], ["C", 0.6612, 0.67, 0.0126], ["C", 0.8309, 0.9996, 0.0138], ["C", 0.6694, 0.1718, 0.0112], ["C", 0.8311, 0.5076, 0.0113], ["C", 0.998, 0.8353, 0.0133], ["C", 0.9993, 0.3392, 0.0134], ["Si", 0.1647, 0.6662, 0.0537], ["Si", 0.3331, 0.0011, 0.0548], ["Si", 0.1668, 0.1661, 0.0547], ["Si", 0.3337, 0.5005, 0.0545], ["Si", 0.4983, 0.833, 0.0544], ["Si", 0.5003, 0.335, 0.0536], ["Si", 0.6657, 0.6668, 0.0535], ["Si", 0.8328, 0.9995, 0.054], ["Si", 0.6677, 0.168, 0.0534], ["Si", 0.8334, 0.5018, 0.053], ["Si", 0.9991, 0.8332, 0.0538], ["Si", 0.9995, 0.3346, 0.0539], ["C", 0.1667, 0.5, 0.0674], ["C", 0.3333, 0.8333, 0.0674], ["C", 0.1667, 1.0, 0.0674], ["C", 0.3333, 0.3333, 0.0674], ["C", 0.5, 0.6667, 0.0674], ["C", 0.5, 0.1667, 0.0674], ["C", 0.6667, 0.5, 0.0674], ["C", 0.8333, 0.8333, 0.0674], ["C", 0.6667, 1.0, 0.0674], ["C", 0.8333, 0.3333, 0.0674], ["C", 0.0, 0.6667, 0.0674], ["C", 0.0, 0.1667, 0.0674], ["Si", 0.1667, 0.5, 0.108], ["Si", 0.3333, 0.8333, 0.108], ["Si", 0.1667, 1.0, 0.108], ["Si", 0.3333, 0.3333, 0.108], ["Si", 0.5, 0.6667, 0.108], ["Si", 0.5, 0.1667, 0.108], ["Si", 0.6667, 0.5, 0.108], ["Si", 0.8333, 0.8333, 0.108], ["Si", 0.6667, 1.0, 0.108], ["Si", 0.8333, 0.3333, 0.108], ["Si", 0.0, 0.6667, 0.108], ["Si", 0.0, 0.1667, 0.108], ["C", 0.1667, 0.6667, 0.1215], ["C", 0.3333, 0.0, 0.1215], ["C", 0.1667, 0.1667, 0.1215], ["C", 0.3333, 0.5, 0.1215], ["C", 0.5, 0.8333, 0.1215], ["C", 0.5, 0.3333, 0.1215], ["C", 0.6667, 0.6667, 0.1215], ["C", 0.8333, 0.0, 0.1215], ["C", 0.6667, 0.1667, 0.1215], ["C", 0.8333, 0.5, 0.1215], ["C", 0.0, 0.8333, 0.1215], ["C", 0.0, 0.3333, 0.1215], ["Si", 0.1667, 0.6667, 0.162], ["Si", 0.3333, 0.0, 0.162], ["Si", 0.1667, 0.1667, 0.162], ["Si", 0.3333, 0.5, 0.162], ["Si", 0.5, 0.8333, 0.162], ["Si", 0.5, 0.3333, 0.162], ["Si", 0.6667, 0.6667, 0.162], ["Si", 0.8333, 0.0, 0.162], ["Si", 0.6667, 0.1667, 0.162], ["Si", 0.8333, 0.5, 0.162], ["Si", 0.0, 0.8333, 0.162], ["Si", 0.0, 0.3333, 0.162], ["C", 1.0, 0.5, 0.1753], ["C", 0.1667, 0.8333, 0.1753], ["C", 0.0, 0.0, 0.1753], ["C", 0.1667, 0.3333, 0.1753], ["C", 0.3333, 0.6667, 0.1753], ["C", 0.3333, 0.1667, 0.1753], ["C", 0.5, 0.5, 0.1753], ["C", 0.6667, 0.8333, 0.1753], ["C", 0.5, 1.0, 0.1753], ["C", 0.6667, 0.3333, 0.1753], ["C", 0.8333, 0.6667, 0.1753], ["C", 0.8333, 0.1667, 0.1753], ["Si", 1.0, 0.5, 0.2159], ["Si", 0.1667, 0.8333, 0.2159], ["Si", 0.0, 0.0, 0.2159], ["Si", 0.1667, 0.3333, 0.2159], ["Si", 0.3333, 0.6667, 0.2159], ["Si", 0.3333, 0.1667, 0.2159], ["Si", 0.5, 0.5, 0.2159], ["Si", 0.6667, 0.8333, 0.2159], ["Si", 0.5, 1.0, 0.2159], ["Si", 0.6667, 0.3333, 0.2159], ["Si", 0.8333, 0.6667, 0.2159], ["Si", 0.8333, 0.1667, 0.2159], ["C", 0.1667, 0.6667, 0.2295], ["C", 0.3333, 0.0, 0.2295], ["C", 0.1667, 0.1667, 0.2295], ["C", 0.3333, 0.5, 0.2295], ["C", 0.5, 0.8333, 0.2295], ["C", 0.5, 0.3333, 0.2295], ["C", 0.6667, 0.6667, 0.2295], ["C", 0.8333, 0.0, 0.2295], ["C", 0.6667, 0.1667, 0.2295], ["C", 0.8333, 0.5, 0.2295], ["C", 0.0, 0.8333, 0.2295], ["C", 0.0, 0.3333, 0.2295], ["H", 0.1667, 0.6667, 0.2524], ["H", 0.3333, 0.0, 0.2524], ["H", 0.1667, 0.1667, 0.2524], ["H", 0.3333, 0.5, 0.2524], ["H", 0.5, 0.8333, 0.2524], ["H", 0.5, 0.3333, 0.2524], ["H", 0.6667, 0.6667, 0.2524], ["H", 0.8333, 0.0, 0.2524], ["H", 0.6667, 0.1667, 0.2524], ["H", 0.8333, 0.5, 0.2524], ["H", 0.0, 0.8333, 0.2524], ["H", 0.0, 0.3333, 0.2524], ["Si", 0.9436, 0.8696, 0.943], ["Si", 0.5109, 0.4722, 0.6751], ["O", 0.3077, 0.9891, 0.9165], ["O", 0.4055, 0.5254, 0.6625], ["Si", 0.821, 0.3465, 0.7039], ["Si", 0.0236, 0.1743, 0.9502], ["Si", 0.3438, 0.5684, 0.8555], ["Si", 0.1407, 0.5812, 0.9386], ["N", 0.5281, 0.4829, 0.7113], ["Al", 0.492, 0.3384, 0.9456], ["Si", 0.4194, 0.5398, 0.7305], ["N", 0.8819, 0.7603, 0.8383], ["Si", 0.026, 0.4567, 0.8465], ["Al", 0.4421, 0.7041, 0.6674], ["Si", 0.6178, 0.8625, 0.7087], ["N", 0.0384, 0.1836, 0.7116], ["N", 0.4763, 0.5055, 0.9592], ["O", 0.0037, 0.0075, 0.6176], ["N", 0.0503, 0.9243, 0.7243], ["O", 0.5077, 0.3523, 0.91], ["N", 0.2786, 0.8695, 0.7586], ["Si", 0.8334, 0.3135, 0.6387], ["Si", 0.9885, 0.0203, 0.7013], ["Si", 0.0038, 0.1488, 0.6385], ["Si", 0.6229, 0.9377, 0.8168], ["O", 0.6942, 0.7902, 0.6234], ["O", 0.946, 0.3612, 0.7275], ["N", 0.3477, 0.7382, 0.6347], ["Si", 0.8905, 0.0317, 0.8971], ["N", 0.6353, 0.244, 0.8739], ["Si", 0.1128, 0.3525, 0.8941], ["N", 0.5627, 0.1246, 0.7688], ["Si", 0.2124, 0.0304, 0.8114], ["N", 0.0284, 0.1881, 0.9138], ["O", 0.1741, 0.7132, 0.9197], ["N", 0.3725, 0.1217, 0.7241], ["O", 0.6415, 0.5136, 0.8636], ["O", 0.4854, 0.8731, 0.9159], ["Si", 0.5755, 0.8384, 0.8906], ["N", 0.2014, 0.4803, 0.9219], ["Si", 0.5405, 0.2144, 0.7414], ["O", 0.6452, 0.2624, 0.8186], ["O", 0.6177, 0.3976, 0.7526], ["N", 0.0576, 0.2636, 0.7704], ["O", 0.529, 0.4585, 0.6203], ["Si", 0.4725, 0.933, 0.7628], ["Al", 0.6534, 0.7016, 0.9415], ["N", 0.4699, 0.6897, 0.7102], ["O", 0.363, 0.1824, 0.6191], ["Si", 0.2202, 0.9935, 0.7438], ["N", 0.6314, 0.2293, 0.7102], ["Al", 0.3944, 0.6316, 0.7937], ["N", 0.14, 0.8168, 0.8685], ["Si", 0.6388, 0.4027, 0.8864], ["O", 0.9649, 0.4609, 0.6223], ["Si", 0.1647, 0.8436, 0.902], ["N", 0.6243, 0.8316, 0.9639], ["O", 0.1539, 0.8363, 0.8121], ["Si", 0.0415, 0.396, 0.7893], ["N", 0.953, 0.5569, 0.8327], ["O", 0.748, 0.0898, 0.8013], ["O", 0.9207, 0.7779, 0.6513], ["O", 0.9844, 0.6588, 0.7775], ["N", 0.4744, 0.5558, 0.7665], ["Si", 0.7631, 0.6866, 0.6356], ["O", 0.3889, 0.0022, 0.6713], ["O", 0.19, 0.8704, 0.967], ["O", 0.9559, 0.0033, 0.8693], ["N", 0.1887, 0.5812, 0.7863], ["Si", 0.8125, 0.4096, 0.9372], ["N", 0.8021, 0.901, 0.7124], ["N", 0.0523, 0.047, 0.8169], ["N", 0.1997, 0.0725, 0.7746], ["Si", 0.5267, 0.1448, 0.8413], ["Si", 0.7675, 0.2131, 0.8883], ["N", 0.7145, 0.86, 0.8325], ["O", 0.6761, 0.5898, 0.6633], ["N", 0.4921, 0.8387, 0.7909], ["Si", 0.1615, 0.7301, 0.7822], ["O", 0.6723, 0.3648, 0.9622], ["Si", 0.5455, 0.909, 0.947], ["N", 0.8179, 0.7156, 0.961], ["Si", 0.06, 0.9285, 0.6431], ["Si", 0.6967, 0.5224, 0.7232], ["O", 0.5889, 0.8841, 0.6751], ["Si", 0.3528, 0.906, 0.6411], ["Si", 0.8747, 0.8485, 0.7407], ["O", 0.5658, 0.9354, 0.7341], ["O", 0.2875, 0.6219, 0.9651], ["Si", 0.9013, 0.9277, 0.8372], ["N", 0.1859, 0.8885, 0.6276], ["N", 0.676, 0.3145, 0.6232], ["O", 0.9005, 0.9517, 0.7685], ["O", 0.0279, 0.3461, 0.8229], ["N", 0.3598, 0.1708, 0.9636], ["N", 0.8612, 0.3151, 0.6723], ["N", 0.959, 0.3457, 0.878], ["Si", 0.8699, 0.5295, 0.7993], ["O", 0.4906, 0.0148, 0.6211], ["O", 0.035, 0.8452, 0.9199], ["Si", 0.4656, 0.1556, 0.6909], ["O", 0.1947, 0.5774, 0.8521], ["O", 0.243, 0.4427, 0.7289], ["O", 0.8445, 0.9131, 0.9234], ["O", 0.7126, 0.5456, 0.8005], ["N", 0.0453, 0.0533, 0.6654], ["O", 0.2589, 0.408, 0.8744], ["Si", 0.6285, 0.5503, 0.7711], ["Si", 0.048, 0.096, 0.7814], ["N", 0.4798, 0.2967, 0.6686], ["N", 0.8573, 0.1655, 0.6251], ["Si", 0.2994, 0.4733, 0.9499], ["O", 0.6075, 0.7202, 0.9071], ["N", 0.1729, 0.321, 0.9663], ["N", 0.022, 0.0218, 0.9644], ["N", 0.9779, 0.4999, 0.9581], ["O", 0.1445, 0.2892, 0.6241], ["N", 0.4513, 0.5785, 0.8279], ["N", 0.76, 0.6653, 0.7466], ["O", 0.7782, 0.2563, 0.9237], ["O", 0.5524, 0.0032, 0.8408], ["O", 0.7832, 0.4905, 0.911], ["Si", 0.5164, 0.3044, 0.6334], ["Al", 0.6663, 0.6492, 0.8374], ["O", 0.8784, 0.1685, 0.9656], ["Si", 0.3286, 0.0088, 0.9503], ["N", 0.3599, 0.1081, 0.8321], ["Si", 0.0718, 0.3149, 0.7336], ["Si", 0.0297, 0.7417, 0.8415], ["N", 0.7301, 0.0288, 0.8901], ["O", 0.4424, 0.7304, 0.871], ["Si", 0.7104, 0.2142, 0.792], ["N", 0.4747, 0.9927, 0.9644], ["N", 0.8638, 0.3776, 0.7847], ["O", 0.8194, 0.5033, 0.7082]]}, "definitions": "The barrier for holes is the channel's valence edge less the insulator's, and that for electrons is the insulator's conduction edge less the channel's. By our own rule, the glass's valence edge passes over one filled level for every 20 anions, which in oxides usually puts it 0.2 to 0.7 eV under the highest, and with nitrogen can put it further. Its conduction edge passes over up to as many empty levels that are spread over fewer than ten atoms.", "run_times": ["r²SCAN and HSE06 on the channel's crystal (8 atoms): 8 s on 16 vCPUs (Intel Xeon).", "melt, quench and vibrations of the glass with PET-MAD, 6 runs (128 atoms): 2,176 to 3,354 s each on 4 vCPUs (AMD EPYC).", "r²SCAN relaxation of the glass in the DFT code, 6 runs (128 atoms): 141 to 323 s each on 16 vCPUs (Intel Xeon).", "levels of the glass in the DFT code, once with HSE06 and twice with dielectric-dependent PBE0, 6 runs (128 atoms): 265 to 355 s each on 16 vCPUs (Intel Xeon).", "melt and quench of the insulator on the channel with PET-MAD, 10 runs (303 atoms): 710 to 3,395 s each on 16 vCPUs (AMD EPYC, Intel Xeon).", "r²SCAN relaxation of the stack in the DFT code, 10 runs (399 atoms): 198 to 511 s each on 16 vCPUs (Intel Xeon)."]}